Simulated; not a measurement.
{"formula": "NaAuS", "space_group": "Ccce", "property": "relaxed structure and formation energy", "method": {"name": "r²SCAN", "program": "our DFT code", "known_error": "On compounds other than oxides and halides in our tests, it missed measured formation enthalpies by 0.06 eV per atom and volumes by 1.6% on average. Its competing phases and elements may have used any of our builds. Put on one zero, their energies agreed within 0.13 meV per atom in nine of ten, but about one magnetic run in fifty ended in another state."}, "notes": ["A learned potential took the relaxation's first steps, and DFT finished it. No distortion of lower symmetry was looked for, except any that an order of spins or orbitals brings, so the crystal may be unstable against one.", "The values with spin–orbit coupling rest on a further run, with no atom moved. All the others leave it out. In our tests on six compounds, our DFT code and VASP differed by 0.01 eV per atom on average in the coupling's effect on the formation energy.", "The hull is built from a list of measured and predicted phases of these elements, in the same method. Most of those were relaxed by a learned potential and then loosely by DFT, which in a few left the potential's cell as it was.", "In our tests the cohesive energies of 22 transition metals missed by 0.4 eV per atom on average, and a compound carries its elements' errors in proportion.", "A label such as Na1 counts that element's sites, in the structure's order.", "The formation energy is relative to bcc Na, fcc Au and orthorhombic S₈.", "The gap in r²SCAN is typically 20 to 30% too narrow, by our tests."], "structure": {"origin_choice": 2, "cell": {"a": 14.696, "b": 21.18, "c": 7.095}, "sites": [["Na", "8e", 0.247, 0.25, 0.25], ["Na", "8f", 0, 0.1369, 0.25], ["Na", "16i", 0.188, 0.065, 0.0859], ["Au", "8d", 0, 0, 0], ["Au", "8g", 0, 0.25, 0.5291], ["Au", "16i", 0.1223, 0.1268, 0.7199], ["S", "16i", 0.1293, 0.0607, 0.4609], ["S", "16i", 0.1295, 0.1878, 0.9912]], "relaxed_in": "r²SCAN", "before_relaxation": {"source": "a calculated one from the Materials Project", "space_group": "Ccce", "origin_choice": 2, "cell": {"a": 14.881, "b": 21.491, "c": 7.192}, "sites": [["Na", "8e", 0.2491, 0.25, 0.25], ["Na", "8f", 0, 0.1373, 0.25], ["Na", "16i", 0.1897, 0.0659, 0.0909], ["Au", "8d", 0, 0, 0], ["Au", "8g", 0, 0.25, 0.5309], ["Au", "16i", 0.1205, 0.1262, 0.7205], ["S", "16i", 0.129, 0.0605, 0.4628], ["S", "16i", 0.1288, 0.1875, 0.9891]]}}, "values": {"formation_energy_eV_per_atom": -0.79, "energy_above_hull_meV_per_atom": 0, "cohesive_energy_eV_per_atom": 3.27, "band_gap_eV": 2.51, "gap_is_direct": false, "least_direct_gap_eV": 2.7, "density_g_per_cm3": 6.06, "volume_Å3_per_atom": 23.0, "magnetic_order": "none", "formation_energy_with_spin_orbit_eV_per_atom": -0.779, "band_gap_with_spin_orbit_eV": 2.46, "least_direct_gap_with_spin_orbit_eV": 2.6, "dimensions_of_bonding": 3, "is_polar": false, "nearest_neighbours_Å": {"Au–S": 2.31, "Na–S": 2.8}, "neighbours": {"Na1 and Na3": "4 S at 2.80 to 2.94 Å [NaS₄, with angles of 99 to 132°]", "Na2": "4 S (2 at 2.86 and 2 at 2.91 Å) [NaS₄, with angles of 96, 108, 113 and 136°]", "Au1, Au2 and Au3": "2 S at 2.31 to 2.32 Å (173 to 180° apart)", "S1 and S2": "2 Au at 2.31 to 2.32 Å (102 to 103° apart) and 4 Na at 2.80 to 2.94 Å"}, "shortest_distances_of_other_pairs_Å": {"Na–Au": 3.06, "Au–Au": 3.14, "Na–Na": 3.3}, "lowest_mixture_of_other_formulas": [{"formula": "Na7Au5S6", "space_group": "Pbcn", "share_of_atoms": 0.857, "formation_energy_eV_per_atom": -0.88, "structure_is_from": "the Materials Project"}, {"formula": "Au2S", "space_group": "Pn-3m", "share_of_atoms": 0.143, "formation_energy_eV_per_atom": -0.112, "structure_is_from": "the Materials Project"}], "energy_above_that_mixture_meV_per_atom": -20}, "notes_on_the_results": {"notes": ["Through its 4 S, each Na shares edges with 2 Na, and corners with 8 Na (Na–S–Na 90 to 174°). That count leaves out Au.", "Another structure of this formula, one built by analogy with a form of LiAuS, in space group Fddd, lies 4 meV per atom above the crystal, which counts as a tie, and has nearly the same volume.", "The relaxed crystal is itself among the listed phases, one from the Materials Project, and the Materials Project or the COD lists a sample in its space group.", "No moments survive from a start with parallel spins.", "The band gap is indirect, from a point near k = (0, 1, 0.42) to Γ. The least direct gap lies at Γ. Here k is in the reciprocal axes of the conventional cell."]}, "run_times": {"relaxation_and_ground_state": ["The learned potential PET-MAD, first guess at the structure, which DFT may not use (48 atoms): 12 s on 4 vCPUs (AMD EPYC).", "Our DFT code, r²SCAN single point, 2 runs (48 atoms): 13 s (40 k-points) and 22 s (12 k-points, spin-polarised) on 16 vCPUs (AMD EPYC).", "Our DFT code, r²SCAN single point (48 atoms, 9 k-points): 41 s on 4 vCPUs (Intel Xeon).", "Our DFT code, r²SCAN relaxation (48 atoms, 12 k-points, 4 steps): 24 s on 16 vCPUs (Intel Xeon).", "Our DFT code, r²SCAN single point with band energies, 3 runs (48 atoms, 12 k-points): from 12 s (bands at 7 k-points) to 36 s (bands at 39 k-points) on 16 vCPUs (AMD EPYC), summing to 63 s.", "Our DFT code, r²SCAN+SOC single point with band energies (48 atoms, 9 k-points, bands at 13 k-points): 1.9 min on 16 vCPUs (Intel Xeon).", "Together these used 67 vCPU-minutes."]}}